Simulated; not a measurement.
{"formula": "ZnAlF5", "space_group": "Immm", "property": "band gap under pressure", "method": {"name": "r²SCAN, from cells of slightly less and more volume with the shape and atoms relaxed, at 0 K", "program": "dft", "known_error": "In our tests of r²SCAN on nine mostly stiff crystals without moments, the gap's dE/d ln V was on average 1.0 eV from the measured one and its dE/dP 7 meV per GPa, though a soft crystal's error per GPa can be many times that."}, "notes": ["The remaining notes are on the crystal's structure and ground state.", "The gap of a halide in r²SCAN is typically 25 to 35% too narrow, by our tests."], "caution": "Some of these results are doubtful; see the notes after them.", "structure": {"cell": {"a": 3.538, "b": 6.165, "c": 7.375}, "sites": [["Zn", "2a", 0, 0, 0], ["Al", "2c", 0.5, 0.5, 0], ["F", "2d", 0.5, 0, 0.5], ["F", "4h", 0, 0.2946, 0.5], ["F", "4i", 0, 0, 0.2572]], "relaxed_in": "r²SCAN", "starting_structure": "a calculated one, made by putting other elements into a structure from the Materials Project or the Crystallography Open Database and relaxing it with the learned potential PET-OMat"}, "values": {"gap_slope_with_pressure_meV_per_GPa": 30.6, "gap_slope_with_log_volume_eV": -3.49, "least_direct_gap_slope_with_log_volume_eV": null, "hydrostatic_bulk_modulus_GPa": 114}, "ground_state": {"method": "r²SCAN", "program": "dft", "energy_above_hull_meV_per_atom": 43, "band_gap_eV": 6.16, "magnetic_order": "none"}, "notes_on_the_results": {"notes": ["With 2% less and more volume (steps of 0.02 in ln V), and the shape and atoms relaxed, the pressure changes by +2.39 and −2.18 GPa, which is a bulk modulus of 114 GPa. Each 1% of volume changes a by 0.27%, b by 0.51% and c by 0.22%.", "The r²SCAN gap changes by +69 meV when squeezed and by −71 meV when stretched, so dE/d ln V is −3.49 eV and dE/dP is 30.6 meV per GPa.", "The least direct gap changes by +113 meV when squeezed and by −151 meV when stretched. Those make no single slope. The squeezed side alone gives a dE/d ln V of −5.64 eV and the stretched side −7.55, and neither counts as a result.", "Its elastic constants didn't settle whether the structure is mechanically stable, and these results are for it with its symmetry kept."]}, "run_times": {"this_property": ["r²SCAN relaxation in a fixed cell, 6 runs (7 atoms, 540 k-points): from 6 s (1 step) to 10 s (3 steps) on 16 vCPUs, summing to 50 s.", "r²SCAN single point with band energies, 3 runs (7 atoms, 144 k-points, bands at 52 k-points): 7 s each on 4 vCPUs (AMD EPYC), summing to 21 s.", "Together these used 15 vCPU-minutes."]}}